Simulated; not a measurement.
{"formula": "URu4B4", "space_group": "I4_1/acd", "property": "Mössbauer parameters", "of": {"nucleus": "99Ru"}, "method": {"name": "r²SCAN", "program": "dft", "known_error": "In our tests its isomer shifts missed 11 measured ones by 0.06 mm/s on average, of a range of 1.9."}, "notes": ["The parameters are for atoms at rest. Velocities are for the γ ray of 89.4 keV. The coupling is eQVzz, for the excited level's tabulated quadrupole moment Q of +231 mb (Stone, IAEA, INDC(NDS)-0833, 2021).", "The hyperfine field rests on the calculated magnetic order, leaves out its orbital and dipolar parts, which can be as large, and isn't given as a value. In our tests on two oxides, with parallel spins, it was 0.9 and 2.9 times the measured one.", "The isomer shift is against Ru metal, from the density at the nucleus by a straight line that is fitted to the measured shifts of 11 sites. Four of those are complex ions, which we calculated in salts of our own choice. We haven't compared this nucleus's calculated couplings with measured ones.", "Spin–orbit coupling is left out, which can move the gradients at and beside U. In our tests it moved some heavy elements' by next to nothing, and Bi's in Bi₂Se₃ by over half.", "The gradients are those of the magnetic state, whose order, uneven filling of the orbitals or slight distortion can give a site a gradient or an asymmetry that the structure's symmetry forbids.", "Where the asymmetry is near 1, the signs and Vzz's axis say little.", "The remaining notes are on the crystal's structure and ground state.", "A partly filled 5f shell has several states in r²SCAN, and a calculation can end in one that is up to 0.1 eV per atom above the lowest, with another gap and another ranking of the magnetic orders. In our tests, r²SCAN's volumes for metals with moments on uranium ran from 4% too small to 7% too large.", "DFT can miss strong correlation in the 5f bands of uranium, so the real states at the Fermi level may be quite different.", "r²SCAN can give a metal moments that are too large, or that the real one lacks, and can choose the wrong order."], "caution": "The crystal's structure or ground state is in some doubt; see the notes after the results.", "values": {"sites": {"Ru": {"isomer_shift_mm_per_s": -0.21, "quadrupole_coupling_mm_per_s": -0.35, "Vzz_1e21_V_per_m2": -4.46, "asymmetry": 0.89, "Vzz_axis": "towards a neighbouring B", "contact_hyperfine_field_T": null}}}, "structure": {"origin_choice": 2, "cell": {"a": 7.467, "c": 15.031}, "sites": [["U", "8b", 0, 0.25, 0.125], ["Ru", "32g", 0.1137, 0.1004, 0.4363], ["B", "32g", 0.1434, 0.0821, 0.2928]], "relaxed_in": "r²SCAN", "starting_structure": "a measured one from the Crystallography Open Database"}, "ground_state": {"method": "r²SCAN", "program": "dft", "energy_above_hull_meV_per_atom": 0, "magnetic_order": "antiferromagnetic"}, "notes_on_the_results": {"notes": ["At Ru the calculation gives a contact hyperfine field of size 1.8 T.", "By Löwdin's projections, Ru's d orbitals hold 7.17 electrons, and dxy + dx²−y² − (dxz + dyz)/2 − dz² is +0.08, with z along the axis of Vzz. These counts move charge from anions to cations, so they compare only between sites with like neighbours, and to about 0.03 electron. A positive imbalance makes Vzz more positive, but uneven p orbitals, which aren't counted, often outweigh it.", "The remaining notes are on the crystal's structure and ground state.", "The ground state's moments on uranium are the spins alone, without the orbital moments that spin–orbit coupling brings. The real moments on uranium, and their order, may be quite different, and in many such metals they vanish.", "Spin–orbit coupling takes the ground state's density of states at the Fermi level from 0.06 to 0.14 per eV per atom."]}, "run_times": {"this_property": ["r²SCAN single point with electric field gradients, 2 runs (36 atoms, spin-polarised): 1.8 min (147 k-points) and 3.5 min (245 k-points) on 16 vCPUs (AMD EPYC).", "r²SCAN single point (36 atoms, 245 k-points, spin-polarised): 3.6 min on 16 vCPUs (AMD EPYC).", "Together these used 2.4 vCPU-hours."]}}